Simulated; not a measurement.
{"material": "amorphous SiO₂/largely crystalline HfO₂ with an oxide layer of 75% Al and 25% Ce", "family": "dipole layers between amorphous silica and largely crystalline hafnia", "design": {"dopant": "Al", "codopant": "Ce", "share": 25}, "added_cations_1e14_per_cm2": {"Al": 5.44, "Ce": 1.81}, "method": "Learned potentials made this structure. NEP89 quenched the two films, and PET-MAD relaxed them, and then, with every mass set to 25 u, melted the middle of the stack at 5000 K, held it at 3200 K for 4.5 ps, cooled it to 1400 K in 9 ps and then to 100 K, and relaxed it. r²SCAN at 500 eV (PAW, Γ point, dipole correction) then relaxed it for up to 12 steps, towards 0.12 eV/Å. Atoms tagged 0 stayed where the potentials put them, and those tagged 2 moved as one body. The undoped stacks' and crystalline oxides' values were calculated beforehand in the DFT code, with the same PAW files. A threshold shift is the vacuum step of a blank, which is the same stack with a layer of HfO₂, less this stack's.", "check_against_measurements": "This method missed its check: for six elements, differences between mean shifts were 0.32 V off, where 0.25 was allowed and predicting no change gives 0.44. That supports a large change's direction, and not its size. The other quantities are unchecked. Measured with Al alone, in other stacks: +40 mV for each 10¹⁴/cm² (Suarez-Segovia et al., IEEE Electron Device Letters), and +0.12 V for 0.56 nm of its oxide (Zheng et al., IEEE Transactions on Electron Devices, 2022). No measured shift was compared for Ce.", "limits": "There is no silicon channel, gate metal or fixed charge, and the layer was put at the interface by hand. The potentials have no explicit long-range electrostatics. PET-MAD's energies favour large dipoles more than r²SCAN's do, so it probably exaggerates differences between layers. The slab's free faces can set its gap. The melt's height is fixed by an assumed volume for each oxide, which the added thickness mostly repeats.", "note": "This is one small glass. Its step scatters from glass to glass by 0.6 to 1.2 V, depending on the layer, so only the mean of many is a prediction. A state's shares are as the DFT code divides it among the atoms, and another division would give other shares.", "zero_of_the_shifts": "The blank only adds HfO₂ to HfO₂, which should shift nothing, yet its vacuum step lies 0.26 ± 0.05 V from that of the stack with no layer, for an unknown cause. So the zero of these shifts is unsure by about that much, and those from the blank were mostly more negative than the measured ones. This layer's mean shift is negative from the blank and positive from the stack with no layer, so the calculation doesn't show which way it moves a threshold.", "threshold_shift_of_all_cells_V": {"mean": -0.021, "standard_error": 0.073, "cells": 122, "mean_from_the_stack_with_no_layer": 0.248}, "r2SCAN": {"vacuum_step_hafnia_less_silica_eV": -1.198, "slab_gap_eV": 1.571, "highest_filled_state_shares": {"Si": 0.0, "O": 0.95, "Hf": 0.04, "Ce": 0.01, "Al": 0.0}, "lowest_empty_state_shares": {"Si": 0.0, "O": 0.03, "Hf": 0.0, "Ce": 0.96, "Al": 0.0}, "threshold_shift_V": -0.655, "largest_force_left_eV_per_angstrom": 0.103, "dopants": {"Al": {"effective_coordination_number": 4.0, "oxygen_bond_angstrom": 1.787, "share_of_its_oxygens_on_Si": 0.22, "share_of_its_oxygens_on_Hf": 0.67}, "Ce": {"effective_coordination_number": 4.31, "oxygen_bond_angstrom": 2.188, "share_of_its_oxygens_on_Si": 0.3, "share_of_its_oxygens_on_Hf": 0.6}}, "Si_O_Si_bridges": 44, "oxygens_on_one_Si": 8, "O_O_bonds": 0}, "structure_from_the_learned_potentials": {"cell_angstrom": [10.5, 10.5, 29.0], "elements": "Si Si Si O O O O O Si O O O O O O O O O Si O Si O O O Si O O O O O Si O Si O O Si Si O Si Si Si O O O Si O O O Si O O Si O Si Si O O O O O O O O Si O O O Si Si O Si Si Hf O O Hf Hf O Hf O O O O O O Hf O Hf O Hf Hf O O Hf Hf O O O O Hf O O Hf O O O O Hf Hf Hf O Hf O O O O O Hf O O O O O Hf O Hf Hf O Hf O O O Hf O Hf O O O O O Hf O O O Ce O O O O O O Al O O Al O Al Al Al O Ce Al O O O", "tags": "101000110010010110110100101010110101100011110110011011010001100101011000122122212221121222221212122211121121112211112121112121221111222221211121111111111111111111111", "positions_angstrom": [[3.64, 6.017, 11.995], [5.356, 6.507, 5.988], [5.529, 1.588, 9.339], [4.18, 5.397, 5.827], [1.628, 4.806, 5.756], [1.114, 8.47, 7.922], [5.167, 2.48, 10.644], [6.474, 4.06, 12.361], [8.049, 5.33, 6.2], [6.78, 2.412, 8.653], [9.738, 0.344, 12.34], [6.089, 2.103, 6.136], [2.906, 4.525, 8.052], [5.12, 2.06, 13.301], [0.042, 10.028, 6.124], [7.344, 1.582, 11.91], [5.033, 6.217, 12.817], [6.75, 5.894, 5.395], [2.881, 5.604, 9.278], [5.768, 0.119, 9.988], [1.043, 8.726, 6.33], [5.723, 8.092, 9.766], [2.514, 9.02, 5.771], [9.442, 9.755, 8.456], [0.295, 1.766, 9.628], [4.476, 9.098, 7.674], [2.636, 7.312, 11.949], [7.927, 3.803, 6.709], [1.553, 9.578, 12.67], [8.487, 1.21, 6.905], [0.315, 4.619, 10.537], [1.175, 0.874, 10.646], [0.017, 8.71, 9.08], [0.322, 4.478, 12.159], [3.513, 2.834, 6.115], [0.902, 0.495, 12.222], [8.557, 0.733, 11.278], [0.571, 7.324, 5.67], [4.574, 1.642, 6.488], [4.758, 7.742, 8.508], [6.007, 2.526, 12.055], [9.235, 1.607, 10.093], [8.021, 9.75, 10.758], [8.195, 8.986, 14.642], [0.358, 5.767, 6.109], [0.789, 3.268, 9.818], [0.969, 8.796, 10.359], [5.62, 6.753, 7.571], [9.351, 6.058, 8.635], [1.443, 5.69, 10.045], [9.355, 5.02, 9.903], [4.083, 9.208, 6.094], [3.952, 5.43, 10.5], [1.373, 4.782, 13.384], [9.804, 0.37, 7.328], [9.524, 7.468, 9.371], [4.896, 7.964, 5.369], [0.142, 5.61, 7.73], [4.504, 1.344, 8.092], [6.349, 8.709, 12.171], [0.305, 1.569, 15.717], [0.369, 1.413, 8.032], [4.37, 0.25, 5.67], [6.083, 5.152, 13.501], [9.456, 5.36, 5.374], [10.328, 7.584, 12.316], [3.315, 7.041, 8.675], [1.258, 8.204, 11.854], [6.389, 9.29, 10.673], [8.207, 6.273, 7.521], [3.06, 4.377, 6.428], [7.349, 2.369, 7.117], [2.593, 7.611, 18.277], [9.842, 5.167, 23.575], [6.345, 7.974, 23.63], [8.11, 10.29, 19.406], [1.095, 9.125, 23.199], [9.844, 10.417, 23.576], [8.093, 3.874, 23.204], [1.541, 3.775, 14.686], [1.094, 7.655, 21.808], [1.092, 5.131, 21.617], [2.842, 5.167, 23.57], [9.773, 3.81, 19.26], [7.999, 1.201, 17.903], [2.844, 1.291, 22.1], [2.915, 1.066, 20.015], [8.096, 9.124, 23.203], [6.341, 2.724, 23.631], [6.343, 1.288, 22.106], [1.093, 3.875, 23.198], [8.091, 2.403, 21.817], [5.408, 4.448, 14.815], [2.844, 6.541, 22.1], [8.046, 4.888, 19.519], [4.602, 10.38, 21.618], [6.495, 8.94, 19.614], [2.845, 7.977, 23.626], [4.599, 5.131, 21.619], [4.594, 3.875, 23.201], [1.39, 3.736, 17.566], [2.737, 3.738, 19.797], [0.981, 10.205, 19.517], [8.094, 7.654, 21.814], [9.553, 6.706, 16.286], [4.512, 3.373, 18.018], [8.093, 5.128, 21.62], [0.681, 5.298, 16.071], [9.716, 7.638, 18.228], [2.828, 2.278, 18.392], [4.596, 7.655, 21.812], [9.841, 1.289, 22.103], [4.39, 0.743, 17.922], [7.554, 3.983, 17.542], [9.706, 9.016, 19.713], [6.27, 6.227, 20.096], [8.093, 10.379, 21.621], [7.912, 5.555, 16.181], [6.343, 5.165, 23.577], [9.82, 0.999, 19.951], [6.378, 3.708, 19.765], [2.855, 4.825, 12.757], [1.092, 10.38, 21.616], [6.33, 2.383, 18.144], [9.847, 7.976, 23.626], [4.649, 9.995, 19.538], [4.597, 9.125, 23.201], [1.091, 2.404, 21.809], [1.023, 4.845, 19.474], [5.899, 1.965, 16.102], [6.274, 1.003, 19.849], [9.835, 6.29, 19.928], [6.345, 6.538, 22.104], [4.594, 2.405, 21.811], [9.843, 6.54, 22.102], [6.344, 10.415, 23.579], [2.845, 10.417, 23.569], [5.583, 9.628, 15.898], [2.842, 2.727, 23.624], [2.802, 9.094, 19.692], [4.606, 4.825, 19.498], [4.661, 8.326, 18.133], [9.844, 2.726, 23.628], [8.229, 9.039, 17.556], [8.315, 8.016, 12.93], [7.45, 5.869, 14.076], [5.141, 5.991, 17.929], [0.927, 6.063, 14.255], [9.54, 4.221, 15.947], [1.538, 1.596, 13.152], [7.864, 6.478, 18.212], [4.916, 2.766, 14.866], [3.107, 7.079, 16.396], [0.96, 8.762, 17.951], [1.725, 2.003, 14.801], [6.514, 7.243, 16.165], [6.247, 7.361, 18.747], [4.808, 7.222, 16.619], [4.767, 0.59, 16.2], [3.425, 1.739, 15.491], [9.913, 2.305, 17.364], [7.189, 8.934, 16.073], [2.863, 6.262, 19.818], [1.227, 1.064, 18.07], [0.955, 6.23, 17.951]]}, "structure_after_r2SCAN": {"cell_angstrom": [10.5, 10.5, 29.0], "elements": "Si Si Si O O O O O Si O O O O O O O O O Si O Si O O O Si O O O O O Si O Si O O Si Si O Si Si Si O O O Si O O O Si O O Si O Si Si O O O O O O O O Si O O O Si Si O Si Si Hf O O Hf Hf O Hf O O O O O O Hf O Hf O Hf Hf O O Hf Hf O O O O Hf O O Hf O O O O Hf Hf Hf O Hf O O O O O Hf O O O O O Hf O Hf Hf O Hf O O O Hf O Hf O O O O O Hf O O O Ce O O O O O O Al O O Al O Al Al Al O Ce Al O O O", "tags": "101000110010010110110100101010110101100011110110011011010001100101011000122122212221121222221212122211121121112211112121112121221111222221211121111111111111111111111", "positions_angstrom": [[3.395, 6.094, 12.059], [5.356, 6.507, 5.988], [5.498, 1.626, 9.34], [4.18, 5.397, 5.827], [1.628, 4.806, 5.756], [1.114, 8.47, 7.922], [5.098, 2.588, 10.581], [6.348, 4.2, 12.292], [8.049, 5.33, 6.2], [6.78, 2.412, 8.653], [9.602, 0.442, 12.322], [6.089, 2.103, 6.136], [2.906, 4.525, 8.052], [4.987, 2.212, 13.234], [0.042, 10.028, 6.124], [7.256, 1.717, 11.867], [4.791, 6.282, 12.863], [6.75, 5.894, 5.395], [2.817, 5.616, 9.278], [5.637, 0.174, 10.058], [1.043, 8.726, 6.33], [5.711, 8.124, 9.764], [2.514, 9.02, 5.771], [9.442, 9.755, 8.456], [0.244, 1.806, 9.608], [4.476, 9.098, 7.674], [2.466, 7.43, 11.999], [7.927, 3.803, 6.709], [1.442, 9.742, 12.705], [8.487, 1.21, 6.905], [0.239, 4.643, 10.499], [1.095, 0.916, 10.641], [0.017, 8.71, 9.08], [0.126, 4.571, 12.11], [3.513, 2.834, 6.115], [0.756, 0.627, 12.212], [8.452, 0.834, 11.232], [0.571, 7.324, 5.67], [4.574, 1.642, 6.488], [4.758, 7.742, 8.508], [5.907, 2.651, 12.0], [9.176, 1.678, 10.052], [7.921, 9.864, 10.707], [7.679, 9.103, 14.735], [0.358, 5.767, 6.109], [0.764, 3.299, 9.813], [0.938, 8.883, 10.364], [5.62, 6.753, 7.571], [9.351, 6.058, 8.635], [1.354, 5.73, 10.009], [9.277, 4.99, 9.853], [4.083, 9.208, 6.094], [3.763, 5.439, 10.605], [1.014, 4.96, 13.421], [9.804, 0.37, 7.328], [9.546, 7.457, 9.379], [4.896, 7.964, 5.369], [0.142, 5.61, 7.73], [4.504, 1.344, 8.092], [6.298, 8.756, 12.167], [-0.106, 1.7, 15.633], [0.369, 1.413, 8.032], [4.37, 0.25, 5.67], [5.918, 5.263, 13.436], [9.456, 5.36, 5.374], [10.173, 7.819, 12.328], [3.315, 7.041, 8.675], [1.13, 8.37, 11.889], [6.328, 9.345, 10.669], [8.207, 6.273, 7.521], [3.06, 4.377, 6.428], [7.349, 2.369, 7.117], [1.869, 7.639, 18.238], [9.104, 5.17, 23.533], [5.608, 7.977, 23.588], [7.393, 10.311, 19.373], [0.358, 9.128, 23.157], [9.106, 10.42, 23.534], [7.355, 3.877, 23.162], [1.078, 3.955, 14.722], [0.356, 7.658, 21.766], [0.354, 5.133, 21.575], [2.105, 5.17, 23.528], [9.088, 3.832, 19.195], [7.387, 1.263, 17.911], [2.106, 1.294, 22.058], [2.204, 1.078, 19.965], [7.358, 9.127, 23.161], [5.603, 2.727, 23.589], [5.605, 1.291, 22.064], [0.355, 3.878, 23.156], [7.354, 2.406, 21.775], [5.392, 4.493, 14.814], [2.107, 6.544, 22.058], [7.373, 4.933, 19.475], [3.864, 10.383, 21.576], [5.741, 8.964, 19.562], [2.107, 7.98, 23.584], [3.861, 5.134, 21.577], [3.856, 3.878, 23.159], [0.737, 3.815, 17.53], [2.032, 3.76, 19.782], [0.252, 10.241, 19.479], [7.357, 7.657, 21.772], [8.899, 6.776, 16.238], [3.848, 3.356, 18.03], [7.355, 5.13, 21.578], [0.082, 5.41, 16.059], [8.997, 7.683, 18.187], [2.127, 2.316, 18.377], [3.858, 7.658, 21.77], [9.104, 1.292, 22.061], [3.599, 0.736, 17.815], [6.92, 4.018, 17.525], [8.986, 9.035, 19.677], [5.547, 6.266, 20.045], [7.355, 10.381, 21.579], [7.262, 5.579, 16.15], [5.605, 5.168, 23.535], [9.096, 1.0, 19.946], [5.707, 3.751, 19.755], [2.556, 5.023, 12.937], [0.354, 10.383, 21.574], [5.712, 2.438, 18.152], [9.109, 7.979, 23.584], [3.916, 10.023, 19.464], [3.86, 9.128, 23.159], [0.354, 2.407, 21.767], [0.317, 4.866, 19.445], [5.385, 2.01, 16.131], [5.537, 1.026, 19.782], [9.091, 6.307, 19.889], [5.607, 6.541, 22.062], [3.856, 2.408, 21.769], [9.105, 6.542, 22.06], [5.606, 10.418, 23.537], [2.107, 10.42, 23.527], [4.971, 9.766, 15.797], [2.104, 2.73, 23.582], [2.09, 9.109, 19.642], [3.915, 4.836, 19.473], [3.935, 8.321, 18.021], [9.106, 2.729, 23.586], [7.478, 9.06, 17.541], [8.173, 8.117, 13.101], [7.218, 6.054, 14.015], [4.487, 5.962, 17.876], [0.369, 6.191, 14.236], [8.936, 4.294, 15.922], [1.272, 1.826, 13.091], [7.156, 6.52, 18.144], [4.639, 2.855, 14.791], [2.376, 6.924, 16.381], [0.244, 8.818, 17.902], [1.316, 2.198, 14.754], [5.786, 7.27, 16.054], [5.531, 7.39, 18.692], [4.09, 7.124, 16.576], [4.157, 0.706, 16.142], [3.03, 1.926, 15.311], [9.268, 2.367, 17.226], [6.486, 8.962, 16.021], [2.159, 6.289, 19.764], [0.477, 1.15, 18.071], [0.227, 6.293, 17.961]]}, "run_times": ["melt and quench of 2 cells with the learned potential PET-MAD, 64 runs (165 atoms): 2,062 to 5,563 s each on 4 vCPUs (AMD EPYC, Intel Xeon).", "r²SCAN relaxation, 128 runs (165 atoms): 349 to 7,947 s each on 16 vCPUs (AMD EPYC, Intel Xeon).", "HSE06 single point, 4 runs (165 atoms): 695 to 924 s each on 16 vCPUs (AMD EPYC)."]}